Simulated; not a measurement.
{"formula": "YGa", "space_group": "Cmcm", "property": "relaxed structure and ground state", "method": {"name": "vdW-DF-cx", "program": "VASP 6.6.1", "in_general": "The crystal is relaxed with density functional theory in VASP, a plane-wave PAW code, using vdW-DF-cx, a nonlocal van der Waals functional, with spin. DFT starts from a learned potential's guess (PET-MAD or PET-OMat) where that lies near the starting structure, and from the starting structure too where the guess goes far. A few collinear magnetic orders are tried wherever a moment survives, and the relaxation keeps the starting symmetry unless such an order lowers it. All this is at 0 K, for perfectly ordered crystals, without zero-point energy, spin–orbit coupling or a Hubbard U. VASP gives the energies, forces and stresses, and our own optimiser moves the atoms and the cell, with the stress corrected for the finite cutoff."}, "structure": {"cell": {"a": 4.286, "b": 10.797, "c": 4.026}, "sites": [["Y", "4c", 0, 0.1407, 0.25], ["Ga", "4c", 0, 0.4238, 0.25]], "relaxed_in": "vdW-DF-cx", "starting_structure": "a measured one from the Crystallography Open Database", "before_relaxation": {"space_group": "Cmcm", "cell": {"a": 4.302, "b": 10.86, "c": 4.073}, "sites": [["Y", "4c", 0, 0.138, 0.25], ["Ga", "4c", 0, 0.417, 0.25]]}}, "values": {"volume_Å3_per_atom": 23.29, "density_g_per_cm3": 5.66, "formation_energy_eV_per_atom": -0.712, "band_gap_eV": 0.0, "magnetic_order": "none"}, "measured": ["Measured at an unlisted temperature: a = 4.302 Å, b = 10.860 Å and c = 4.073 Å (Schob and Parthé, Acta Crystallographica 19, 214, 1965; COD 2310244). The relaxed volume is 2.1% smaller. In the measured cell, the relaxed fractional coordinates put every atom within 0.08 Å of its measured place."], "notes_on_the_results": {"notes": ["Relaxed YGa: space group Cmcm, 4 atoms in the primitive cell, 23.29 Å³ per atom, 5.66 g/cm³", "Neighbours: Y has 7 Ga (4 at 3.02, 1 at 3.06 and 2 at 3.17 Å) and 6 Y (2 at 3.65 and 4 at 3.77 Å). Ga has 2 Ga at 2.60 Å (101° apart) and 7 Y (4 at 3.02, 1 at 3.06 and 2 at 3.17 Å).", "Formation energy: −0.712 eV per atom, from hcp Y (space group P6_3/mmc) and α-Ga (space group Cmce).", "Magnetism: no moments. No lower state came from starting with parallel or opposed spins.", "Band gap (vdW-DF-cx): none, so it is a metal. The density of states at the Fermi level, averaged over about 0.1 eV, is 0.94 per eV per atom."]}, "run_times": {"this_calculation": ["VASP, vdW-DF-cx single point, 7 runs (light settings): from 37 s (4 atoms, 256 k-points) to 24 min (8 atoms, 128 k-points, spin-polarised) on 16 vCPUs, summing to 75 min.", "The learned potential PET-OMat, finite-difference Hessian to precondition DFT's relaxation, 2 runs (4 atoms): 7 to 8 s each on 4 vCPUs (Intel Xeon).", "VASP, vdW-DF-cx relaxation, 2 runs (4 atoms): 2.6 min (200 k-points, 6 steps) and 6.6 min (1,200 k-points, 5 steps) on 16 vCPUs.", "VASP, vdW-DF-cx single point, with its SCF unconverged, 2 runs (8 atoms, 128 k-points, spin-polarised, light settings): 25 to 28 min each on 16 vCPUs (AMD EPYC).", "VASP, check of an input that wasn't run, unfinished: 1 s on 16 vCPUs (AMD EPYC).", "VASP, vdW-DF-cx single point with band energies (4 atoms, 480 k-points, bands at 209 k-points): 1.7 min on 16 vCPUs (AMD EPYC).", "Together these used 37 vCPU-hours."]}}